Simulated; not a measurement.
{"formula": "MgTe", "space_group": "P4_2/mnm", "property": "lattice thermal conductivity", "of": {"temperature_K": 300}, "method": {"name": "the phonons' Boltzmann equation with three-phonon, four-phonon and isotope scattering, and wave-like tunnelling between branches, on forces from r²SCAN+rVV10", "program": "Our DFT code, phono3py 4.13 and FourPhonon 1.3, with our own scripts for the force constants", "known_error": "In our test of r²SCAN near 300 K on 44 crystals that are bonded in three dimensions, it lay typically 13% above single crystals' measured values and 50% above polycrystals', and one in ten was off by a factor of 2."}, "notes": ["The conductivity is a mean over directions, for the perfect lattice as it is at 0 K, whether or not that survives to this temperature.", "The force constants were fitted to the forces in 90 randomly displaced supercells, with Born charges found by perturbation theory in our DFT code with r²SCAN.", "The strongest bonds set the cubic forces' share, which says little of a loosely held atom.", "The carriers' medians are weighted by the heat that each mode carries, and that of the free path needn't be the product of the other two. These medians follow whichever modes still carry the heat, so more scattering can raise them.", "Branches are counted from the lowest at each wavevector.", "The phonons' mesh has 1,377 wavevectors, and a listed mode's share of the heat is that of all its equivalent wavevectors together. The modes nearest Γ also stand for the longer waves that the mesh misses, so their shares, and those of the lowest frequencies, depend on the mesh. The four-phonon rates are sampled at random, so the lifetime and share of a mode that is scattered mostly that way can be far off.", "Tunnelling between branches is in the conductivity, and is left out of the shares of the heat and of the medians.", "The grains' walls are taken to scatter every phonon. The values by axis within one grain include tunnelling.", "Wavevectors q are in the reciprocal axes of the conventional cell.", "The values leave out spin–orbit coupling.", "The remaining notes are on the crystal's structure and ground state.", "The gap in r²SCAN+rVV10 is typically 20 to 30% too narrow, by our tests.", "With spin–orbit coupling a gap in r²SCAN+rVV10 is usually too narrow, so it needn't be nearer the real one than the gap without."], "caution": "Some of these results are doubtful; see the notes after them.", "values": {"conductivity_W_per_m_K": 4.4, "conductivity_by_axis_W_per_m_K": {"a": 4.0, "b": 4.0, "c": 5.3}, "isotopically_pure_conductivity_W_per_m_K": 4.5, "conductivity_in_100_nm_grains_W_per_m_K": 3.0, "conductivity_by_axis_within_one_100_nm_grain_W_per_m_K": {"a": 2.7, "b": 2.7, "c": 3.6}, "frequency_below_which_heat_is_carried_in_100_nm_grains_cm-1": {"50%": 46, "90%": 91}, "percent_of_heat_by_the_lowest_three_branches_in_100_nm_grains": 41, "lattice_thermal_diffusivity_mm2_per_s": 3.9, "isochoric_heat_capacity_MJ_per_m3_K": 1.12, "heat_carriers": {"median_free_path_nm": 32, "median_speed_km_per_s": 1.6, "median_lifetime_ps": 17, "percent_of_heat_capacity_that_carries_half_the_heat": 4.2}, "frequency_below_which_heat_is_carried_cm-1": {"50%": 37, "90%": 80}, "percent_of_heat_by_frequency_cm-1": {"0 to 20": 22, "20 to 40": 32, "40 to 60": 22, "60 to 80": 13, "80 to 100": 5, "100 to 120": 3, "over 120": 2}, "percent_of_heat_by_branch": {"1": 20, "2": 24, "3": 7, "4": 14, "5": 5, "6": 6, "7 to 24": 23}, "modes_that_carry_the_most_heat": [{"branch": 2, "at": "q = (1/9, 0, 1/17)", "equivalent_wavevectors": 8, "frequency_cm-1": 11, "speed_km_per_s": 1.7, "lifetime_ps": 210, "percent_of_heat": 2.0}, {"branch": 1, "at": "q = (1/9, 0, 0)", "equivalent_wavevectors": 4, "frequency_cm-1": 8, "speed_km_per_s": 1.7, "lifetime_ps": 350, "percent_of_heat": 1.9}, {"branch": 2, "at": "q = (1/9, 0, 0)", "equivalent_wavevectors": 4, "frequency_cm-1": 8, "speed_km_per_s": 1.8, "lifetime_ps": 260, "percent_of_heat": 1.6}, {"branch": 2, "at": "q = (1/9, 1/9, 1/17)", "equivalent_wavevectors": 8, "frequency_cm-1": 13, "speed_km_per_s": 1.7, "lifetime_ps": 170, "percent_of_heat": 1.5}, {"branch": 2, "at": "q = (2/9, 1/9, 1/17)", "equivalent_wavevectors": 16, "frequency_cm-1": 20, "speed_km_per_s": 1.7, "lifetime_ps": 80, "percent_of_heat": 1.2}, {"branch": 1, "at": "q = (0, 0, 1/17)", "equivalent_wavevectors": 2, "frequency_cm-1": 7, "speed_km_per_s": 1.7, "lifetime_ps": 470, "percent_of_heat": 1.2}, {"branch": 2, "at": "q = (0, 0, 1/17)", "equivalent_wavevectors": 2, "frequency_cm-1": 7, "speed_km_per_s": 1.7, "lifetime_ps": 470, "percent_of_heat": 1.2}, {"branch": 4, "at": "q = (1/9, 0, 1/17)", "equivalent_wavevectors": 8, "frequency_cm-1": 24, "speed_km_per_s": 3.6, "lifetime_ps": 21, "percent_of_heat": 1.1}], "heat_capacity_weighted_anharmonic_linewidth_percent_of_frequency": 1.5, "cubic_forces_at_classical_thermal_displacements_percent_of_harmonic": 24, "four_phonon_percent_of_heat_carrying_phonons_scattering": 19, "tunnelling_percent_of_conductivity": 2}, "structure": {"cell": {"a": 7.739, "c": 4.643}, "sites": [["Mg", "4f", 0.1694, 0.1694, 0], ["Te", "4g", 0.1925, 0.8075, 0]], "relaxed_in": "r²SCAN+rVV10", "starting_structure": "a calculated one from the Alexandria database"}, "ground_state": {"method": "r²SCAN+rVV10", "program": "our DFT code", "energy_above_hull_meV_per_atom": 38, "magnetic_order": "none"}, "repeats": [{"of": "the phonons' Boltzmann equation", "report": ["Lattice thermal conductivity at 300 K: 4.57 W/(m K), as a mean over directions. phono3py solved the phonons' Boltzmann equation with three-phonon and isotope scattering, and FourPhonon's rates of four-phonon scattering. The force constants were fitted to the forces of VASP's r²SCAN+rVV10 in 90 randomly displaced supercells, with Born charges found by perturbation theory in our DFT code with r²SCAN. VASP repeated the displaced supercells, on our DFT code's structure, and its restoring forces differ by 0.4%. The whole fit was made again, to its forces alone.", "It is 4.15 in the plane of a and b, and 5.40 along c.", "The heat capacity is 1.12 MJ/(m³ K). In displacements as large as classical thermal motion's, the cubic forces are 24% of the harmonic ones. The strongest bonds set that figure, which says little of a loosely held atom. Over all the modes, most of which carry little heat, the phonons' widths are on average 1.5% of their frequencies. Four-phonon collisions make 19% of the scattering of those that carry the heat.", "Half of the heat is carried by phonons below 37 cm⁻¹, and nine tenths below 80, in a spectrum that reaches 308 and whose widest gap runs from 138 to 197. Half is carried by free paths of over 34 nm, in modes that hold 4.2% of the heat capacity. Half is carried by phonons that are faster than 1.6 km/s, and half by those that live longer than 18 ps. These medians follow whichever modes still carry the heat, so more scattering can raise them.", "It would be 29% higher without four-phonon scattering, 2% higher with one isotope of each element, and 7% lower by relaxation times, which treat every collision as resisting the flow. Tunnelling between modes gives 2% of it, or 0.07 W/(m K), which is left out of the shares of the heat above. Our own correction for the longest sound waves, which phono3py's mesh samples poorly, gives 6% of it. In grains of 100 nm, whose walls scatter every phonon, it is 3.08 W/(m K), or 67% as much.", "Any Born charges are our DFT code's, and the same programs solved the Boltzmann equation for both."], "run_times": {"this_calculation": ["phono3py and FourPhonon, phonon Boltzmann transport with three-phonon scattering and randomly sampled four-phonon processes, after a fit of force constants to given forces (8 atoms, 1,377 three-phonon q-points): 4.4 min on 16 vCPUs (AMD EPYC)."]}}], "notes_on_the_results": {"notes": ["The conductivity would be 29% higher without four-phonon scattering, and 8% lower in the relaxation-time approximation.", "Our own correction for the longest sound waves, which phono3py's mesh samples poorly, gives 6% of the conductivity.", "By the fitted force constants, the lowest optical mode at Γ is 10 cm⁻¹, moving the atoms mostly perpendicular to c, with 88% of its kinetic energy on Te and 12% on Mg; and the lowest mode of the waves that double the cell, at X, is 30 cm⁻¹, moving the atoms mostly along c, with 84% of its kinetic energy on Te and 16% on Mg. Under 40 cm⁻¹ the fit can be off by tens of cm⁻¹, and can hide a weak instability. A mode can be low because its atoms are heavy, so these shares needn't show which atom is held most loosely.", "In its harmonic spectrum, by frozen waves, a mode at Γ or on the zone's boundary is too soft, beside the calculation's noise, to be sure of its frequency or that it's real.", "The remaining notes are on the crystal's structure and ground state.", "The crystal lies 38 meV per atom above another structure of this formula, a measured one (COD 1538744) in space group P6_3mc."]}, "run_times": {"this_property": ["Our DFT code, r²SCAN+rVV10 single point, 82 runs: from 5 s (24 atoms, 12 k-points) to 26 s (40 atoms, 2×2×2 k-mesh) on 16 vCPUs (AMD EPYC), summing to 17 min.", "Our DFT code, r²SCAN+rVV10 single point, 12 runs (24 atoms): from 11 s to 14 s (both of those: 2×2×2 k-mesh) on 4 vCPUs (AMD EPYC), summing to 2.6 min.", "Our DFT code, r²SCAN DFPT permittivity and Born charges with their ground state (8 atoms, 45 k-points, further k-points of its own for the field's response): 37 s on 4 vCPUs (AMD EPYC).", "phono3py and FourPhonon, phonon Boltzmann transport with three-phonon scattering and randomly sampled four-phonon processes, after a fit of force constants to given forces (8 atoms, 1,377 three-phonon q-points): 3.0 min on 16 vCPUs (AMD EPYC)."]}}